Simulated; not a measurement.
{"formula": "Y2Cu7In3", "space_group": "P2/m", "property": "optical response and colour of a metal", "method": {"name": "r²SCAN", "program": "dft", "known_error": "In our tests on 21 metals, its reflectance near 633 nm missed the measured one by 4 percentage points in the median, but by 19 to 28 in copper, TiN and AuAl₂, and in an earlier test by 38 in VN."}, "notes": ["The spectrum is that of independent particles, without local fields or spin–orbit coupling. The free electrons' damping isn't calculated, but taken as 0.1 eV. The transitions between bands are smeared by 0.1 eV, and their lifetimes, which would smooth peaks and dips, are left out.", "A reflectance is a flat surface's at normal incidence, and the colour is that of its mirror reflection in daylight. They and ε are means over polarisations. The film is free-standing and has that mean ε, and the sunlight is AM1.5G. The sphere is far smaller than the wavelength, and a value for a range is a mean over photon energy. The dip is the lowest clear local minimum from 390 to 750 nm, and its place is only rough.", "r²SCAN puts the filled d bands of Cu too high, so any transitions from them begin too low, in a true metal by some tenths of an eV.", "The lowest plasmon is taken as the first energy at which ε₁ rises through zero with an ε₂ under 2, or under 5 if that zero is sharp. The strongest peak of energy loss can lie far higher. Over 8 eV ε₁ often grazes zero, so the plasmon can be many eV wide, and another zero could have counted. Its energy hasn't been tested against measurement."], "structure": {"cell": {"a": 5.175, "b": 4.228, "c": 9.449, "beta": 92.47}, "sites": [["Y", "2m", 0.2634, 0, 0.2437], ["Cu", "1b", 0, 0.5, 0], ["Cu", "1e", 0.5, 0.5, 0], ["Cu", "1f", 0, 0.5, 0.5], ["Cu", "2m", 0.2146, 0, 0.5752], ["Cu", "2m", 0.249, 0, 0.9387], ["In", "1h", 0.5, 0.5, 0.5], ["In", "2n", 0.2231, 0.5, 0.76]], "relaxed_in": "r²SCAN", "starting_structure": "a guess, made by putting other elements into a structure that a learned potential had relaxed, and scaling its cell"}, "values": {"unscreened_plasma_energy_of_free_electrons_eV": 4.98, "least_unscreened_plasma_energy_over_polarisations_eV": 4.46, "polarisation_of_plasmon_and_onset": "in the direction in which the crystal conducts best", "lowest_plasmon_eV": 12.55, "interband_onset_eV": null, "reflectance_percent": {"450 nm": 48, "550 nm": 44, "633 nm": 57, "650 nm": 59}, "permittivity_at_633_nm": {"ε1": -5.4, "ε2": 9.2}, "dip_in_reflectance": {"wavelength_nm": 530, "reflectance_percent": 43}, "interband_ε2": {"0.5 eV": 95, "0.75 eV": 57, "1 eV": 25, "1.25 eV": 18, "1.5 eV": 12, "2 eV": 8.8, "3 eV": 11, "5 eV": 7.5}, "plasmonic_quality_−ε1/ε2_at_633_nm": 0.59, "colour_CIELAB": {"L*": 74, "a*": 9, "b*": -1, "C*": 9}, "sunlight_absorbed_by_an_opaque_piece_percent": 34, "daylight_through_a_10_nm_film_percent": 40, "width_of_hyperbolic_range_eV": 0.0, "absorption_of_a_small_sphere_in_water_um2_per_um3": {"400 to 700 nm": 23, "700 to 1350 nm": 5.2}, "mean_interband_ε2_from_800_to_2500_nm": 36}, "ground_state": {"method": "r²SCAN", "program": "dft", "energy_above_hull_meV_per_atom": 68, "magnetic_order": "none"}, "notes_on_the_results": {"notes": ["The free electrons' plasma energy is 4.98 eV (5.6 along b, 4.8 at 16° from c and 4.5 at 14° from a). The plasmon is given for light polarised in the direction in which the crystal conducts best. That polarisation's ε₁ first rises through zero at 2.31 eV, but with an ε₂ of 8.1 that is too damped to count as a plasmon. The lowest zero that is sharp, or has little loss, is the plasmon at 12.55 eV.", "Up to 8 eV, the mean ε₂ of the transitions between bands has a local peak of 13 at 2.6 eV. For light polarised in the direction in which the crystal conducts best, the ε₂ of the transitions between bands is already over 1 at 0.3 eV, the lowest energy that is looked at, so no onset is given. A clear window, in which it stays under 1 just above the plasmon, is looked for only where the plasmon lies under 5 eV.", "At 633 nm, by axis, ε is −6.7 + 8.5i along b, −6.6 + 9.1i at 14° from a and −2.8 + 9.8i at 11° from c. Depending on the polarisation, the reflectance runs from 49 to 61%, a contrast of 12 points.", "Between 0.5 and 5 eV, a small sphere of it in water absorbs with its most prominent peak at 2.16 eV, where its cross-section for each volume is 25 μm² per μm³ and ε is −2.8 + 7.4i for the polarisation that absorbs most. By 5 eV that cross-section has risen further, to 71. The sphere's plasmon needs ε₁ near −3.5 and a small ε₂.", "From 3.42 eV to 4.11 eV, ε₁ is negative for one polarisation and positive for another, and that is the widest of several such stretches. But to count as hyperbolic it has to be larger in size than ε₂ in both, and no such range is 0.05 eV wide. Within that stretch it comes nearest at 3.76 eV, where ε is −4.1 + 9.5i at 35° from c and 2.6 + 9.2i along b."]}, "run_times": {"this_property": ["r²SCAN single point with independent-particle optics (12 atoms, 280 k-points, 70-point k-mesh for the optics, 171 bands, k·p interpolation between the k-points): 44 s on 16 vCPUs (AMD EPYC)."]}}